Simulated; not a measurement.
{"formula": "SrLaGa3", "space_group": "Cmcm", "property": "plasma frequency and Fermi velocity", "method": {"name": "r²SCAN", "program": "The DFT code and BoltzTraP2 26.3.1", "known_error": "In our tests on 28 metals, its plasma frequencies missed the measured ones by 13% in the median and were mostly too high, most of all in the magnets Fe and FeSn, at 1.7 and 2.6 times the measured."}, "notes": ["BoltzTraP2 interpolated the bands from 951 irreducible k-points. The sums over the Fermi surface are at 300 K, without spin–orbit coupling. The plasma frequency is Drude's, unscreened. All electrons are taken to have one mean free path λ, which isn't calculated. Correlations that make electrons heavier are left out."], "structure": {"cell": {"a": 4.526, "b": 27.284, "c": 4.322}, "sites": [["Sr", "4c", 0, 0.201, 0.25], ["La", "4c", 0, 0.9323, 0.25], ["Ga", "4c", 0, 0.3371, 0.25], ["Ga", "4c", 0, 0.523, 0.25], ["Ga", "4c", 0, 0.6138, 0.25]], "relaxed_in": "r²SCAN", "starting_structure": "a calculated one from the Alexandria database"}, "values": {"plasma_frequency_eV": 2.64, "rms_fermi_velocity_1e5_m_per_s": 3.7, "resistivity_times_mean_free_path_1e-16_ohm_m2": 27.9, "lowest_plasma_frequency_eV": 1.18, "highest_plasma_frequency_eV": 3.29, "resistivity_times_mean_free_path_along_best_axis_1e-16_ohm_m2": 18.2, "resistivity_times_mean_free_path_along_worst_axis_1e-16_ohm_m2": 130}, "ground_state": {"method": "r²SCAN", "program": "dft", "energy_above_hull_meV_per_atom": 11, "magnetic_order": "none"}, "notes_on_the_results": {"notes": ["The plasma frequency is 3.29 eV along c, 2.96 along a and 1.18 along b, with a root mean square of 2.64. On their own k-mesh, these sums have 0.52 states per eV and atom at the Fermi level.", "The resistivity times λ is 18.2 × 10⁻¹⁶ Ω m² along c, 22.2 along a and 130 along b, with a harmonic mean of 27.9."]}, "run_times": {"this_property": ["r²SCAN single point with band energies, 7 runs (10 atoms, 168 k-points): from 10 s (bands at 65 k-points) to 38 s (bands at 951 k-points) on 16 vCPUs (AMD EPYC), summing to 2.7 min.", "BoltzTraP2, band interpolation and Boltzmann transport, 4 runs (10 atoms, 8 bands): from 3 s (65 irreducible k-points) to 6 s (951 irreducible k-points) on 4 vCPUs, summing to 15 s.", "Together these used 44 vCPU-minutes."]}}